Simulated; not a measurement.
{"film": "amorphous In–Ga–Zn oxide (In:Ga:Zn = 1:3:2)", "defect": "an oxygen vacancy", "method": "Plane-wave PAW DFT in VASP 6.6.1, with the potentials In_d, Ga_d_GW, Zn, O and H, at 450 eV, in a periodic amorphous cell of about 72 metal atoms, made self-consistent at the one k-point (¼, ¼, ¼). Each run begins with a rough one in PBEsol, which in a charged cell gives a BRMIX warning, as it starts from neutral atoms. Every run is a single point at a structure that r²SCAN relaxed in our DFT code, in a cell that a learned potential had quenched. A defect's structure is a minimum from a search about one site. It needn't be the lowest there, nor its charge the stable one. The cell has one defect for about 100 O, and a uniform background cancels any charge. Its O are matched to the perfect film's by the least movement, which also names any vacant site, and a distance from the defect is from the nearest of that site and its H. The O K edge is the absorption of X-rays by one O's 1s electron, in the dipole approximation, as the mean of three polarisations. The cell is made self-consistent, without spin, with a whole 1s electron or half of one taken from that O and from the cell, in the meta-GGA r²SCAN or LAK. With that density held, the empty levels are found at four special k-points. A line's energy is its level, plus the cost in total energy of the whole hole in the same functional, plus one constant for each method, which puts crystalline ZnO's highest peak at 537.6 eV, the median of seven published spectra, which span 1.1 eV. Lines are Gaussians, 1 eV wide at half height, and there are no vibrations or excitations of a second electron. Everything is for 528 to 548 eV. The edge is where the cross-section first reaches 0.25 Mb, the mean energy is weighted by it, and a peak is a maximum that stands out by 3% of the highest. An initial-state shift is the depth of r²SCAN's 1s level with no hole, less the mean in the perfect cell. For that, the levels of the half of the atoms that lie furthest from the defect are aligned with the perfect cell's. The O is the hydroxyl's, or at a vacancy the one within 4 Å whose level the vacancy changes most, up or down. It's compared with the O at the same site of the perfect film. A film's spectrum would be the mean over all its O. In, Ga and Zn count as bonded to O within 2.65, 2.35 and 2.5 Å, and to H within 2.45, 2.2 and 2.25, and H to O within 1.3.", "film's_making": "The film is modelled by 8 cubic, periodic and stoichiometric cells of 168 atoms, with no surface and no hydrogen of their own. A learned potential cooled each from a melt, at 10 K/ps from 1,900 to 700 K, at no pressure. r²SCAN relaxed the cells to zero pressure, though a cube keeps a shear stress of about 1 GPa, and aged them: it put a vacancy (neutral, and +2) or a proton at each O, or a hydride beside each metal atom, relaxed, undid that and relaxed again, and kept any form that was over 0.04 eV lower with no O–O or metal–metal bond. A wider search can still find lower ones. A sputtered or ALD film isn't made so, and its structure may differ.", "known_errors": "At three sites in r²SCAN with a whole hole, a 3×3×3 mesh in place of the four k-points changed the cross-section by 1% on average, and moved the edge and peaks by at most 0.1 eV, though a faint peak can come or go. No larger cell was tried, and no second code has repeated a spectrum.", "lab_check": "Six measured peaks of crystalline β-Ga₂O₃, In₂O₃ and Mg(OH)₂ were compared with our nearest ones. On the scale that we had fixed beforehand, from the highest peaks of ZnO and MgO, r²SCAN's with a whole hole were 1.0 eV off on average, or 30% of the peaks' spacing, which misses our bar of 15%. That matched different peaks of MgO, so after seeing the spectra we set the scale here on ZnO alone. On it the miss is 0.5 eV (15%) with a whole hole in either functional, which is no fresh test. Half a hole does as well on the oxides, but gives no separate first peak in the hydroxide. The heights weren't checked, and we found no measured spectrum of a film like these or of a defect.", "series": "O K edges: oxygen vacancies in amorphous In–Ga–Zn oxide (In:Ga:Zn = 1:3:2)", "cell": {"name": "cell 8, site 142", "atoms_with_no_defect": "In12 Ga36 Zn24 O96", "side_Å": 12.84, "film's_density_g/cm³": 5.48}, "charge": "0", "metals_about_the_vacant_site_in_the_perfect_film": "Ga3", "atoms_within_4_Å_of_the_defect_or_described_below,_by_their_numbers_in_this_cell,_xyz_in_Å": "the vacant site: 0.00 0.00 0.00; Ga 14: -0.56 -0.57 -1.39; O 96: 1.19 -1.01 -0.91; O 114: -1.51 -1.59 -0.02; O 103: -0.04 1.06 -2.20; Ga 42: 2.52 0.13 -0.07; O 115: -0.53 -0.20 2.47; Zn 68: -0.40 -2.02 1.57; Ga 33: -1.22 1.44 1.84; O 146: -1.24 2.38 0.24; O 91: 1.96 1.92 -0.27; O 90: 2.48 0.09 1.82; Ga 24: 1.53 2.01 -2.09; O 153: -1.84 -0.88 -2.64; O 119: 1.41 -2.63 1.59; O 105: 0.66 2.48 2.23; In 4: 0.60 3.58 0.34; Ga 16: 2.08 -2.07 -2.19; O 121: -3.08 0.76 1.88; Zn 50: -1.28 2.52 -2.57; Ga 13: 2.28 1.68 2.67; Ga 12: 2.63 -1.67 2.48", "O": "atom 114", "is": "the most changed O within 4 Å", "neighbours_(and_how_many_O_each_metal_has)": "Ga at 1.94 Å (4 O), Zn at 1.98 Å (4 O), Ga at 1.99 Å (6 O)", "from_the_defect_Å": 2.19, "in_the_perfect_film": "Ga at 1.83 Å (4 O), Zn at 1.97 Å (4 O), In at 2.20 Å (6 O)", "moved_from_there_Å": 0.69, "initial-state_shift_in_r²SCAN_eV": 0.18, "of_which_the_change_from_the_perfect_film_eV": 0.73, "absorption_in_the_perfect_film": {"cross-section_in_Mb_at_every_0.5_eV_from_528_eV": {"r²SCAN, whole hole": "0.00 0.00 0.00 0.00 0.01 0.03 0.11 0.26 0.50 0.81 1.03 0.95 0.70 0.55 0.59 0.69 0.78 0.76 0.71 0.71 0.69 0.62 0.58 0.53 0.51 0.50 0.48 0.45 0.43 0.45 0.48 0.45 0.37 0.33 0.34 0.34 0.34 0.35 0.40 0.45 0.45", "r²SCAN, half a hole": "0.00 0.00 0.00 0.00 0.02 0.06 0.14 0.23 0.36 0.62 1.02 1.20 0.92 0.70 0.65 0.69 0.77 0.81 0.86 0.90 0.89 0.88 0.78 0.65 0.59 0.56 0.56 0.54 0.54 0.58 0.59 0.50 0.43 0.42 0.41 0.39 0.38 0.42 0.47 0.48 0.49", "LAK, whole hole": "0.00 0.00 0.00 0.00 0.01 0.04 0.13 0.29 0.52 0.82 0.98 0.89 0.68 0.55 0.60 0.71 0.78 0.73 0.67 0.68 0.64 0.57 0.54 0.51 0.50 0.48 0.45 0.43 0.42 0.45 0.46 0.43 0.36 0.33 0.34 0.34 0.34 0.36 0.41 0.45 0.45"}, "peaks_in_eV_(and_Mb)": {"r²SCAN, whole hole": "533.1 (1.04), 536.1 (0.79), 543.0 (0.48)", "r²SCAN, half a hole": "533.4 (1.20), 537.5 (0.90), 542.8 (0.59)", "LAK, whole hole": "533.0 (0.98), 536.0 (0.78), 542.9 (0.46)"}, "edge_eV": {"r²SCAN, whole hole": 531.46, "r²SCAN, half a hole": 531.6, "LAK, whole hole": 531.4}, "mean_energy_eV": {"r²SCAN, whole hole": 538.51, "r²SCAN, half a hole": 538.71, "LAK, whole hole": 538.49}}, "absorption_with_the_defect": {"cross-section_in_Mb_at_every_0.5_eV_from_528_eV": {"r²SCAN, whole hole": "0.00 0.00 0.00 0.00 0.00 0.00 0.01 0.09 0.34 0.65 0.86 1.04 1.14 0.93 0.70 0.66 0.74 0.77 0.68 0.56 0.53 0.54 0.58 0.68 0.76 0.78 0.68 0.56 0.47 0.40 0.39 0.39 0.40 0.37 0.36 0.34 0.30 0.29 0.32 0.35 0.35", "r²SCAN, half a hole": "0.00 0.00 0.00 0.00 0.00 0.01 0.05 0.16 0.35 0.59 0.80 0.98 1.13 1.06 0.88 0.80 0.86 0.90 0.78 0.68 0.65 0.64 0.72 0.82 0.89 0.90 0.85 0.75 0.64 0.57 0.52 0.52 0.48 0.47 0.44 0.38 0.35 0.37 0.39 0.38 0.38", "LAK, whole hole": "0.00 0.00 0.00 0.00 0.00 0.00 0.03 0.15 0.41 0.67 0.83 1.01 1.11 0.88 0.68 0.66 0.73 0.73 0.62 0.52 0.52 0.53 0.55 0.63 0.72 0.74 0.66 0.56 0.46 0.40 0.40 0.40 0.39 0.36 0.35 0.34 0.30 0.29 0.32 0.34 0.34"}, "peaks_in_eV_(and_Mb)": {"r²SCAN, whole hole": "533.9 (1.15), 536.4 (0.78), 540.3 (0.79)", "r²SCAN, half a hole": "534.1 (1.14), 536.4 (0.91), 540.3 (0.90)", "LAK, whole hole": "533.9 (1.12), 536.2 (0.74), 540.3 (0.75)"}, "edge_eV": {"r²SCAN, whole hole": 531.85, "r²SCAN, half a hole": 531.76, "LAK, whole hole": 531.72}, "mean_energy_eV": {"r²SCAN, whole hole": 538.51, "r²SCAN, half a hole": 538.76, "LAK, whole hole": 538.47}}, "change_from_the_perfect_film_eV": {"edge": {"r²SCAN, whole hole": 0.39, "r²SCAN, half a hole": 0.15, "LAK, whole hole": 0.32}, "mean energy": {"r²SCAN, whole hole": 0.0, "r²SCAN, half a hole": 0.05, "LAK, whole hole": -0.02}}, "run_times": ["r²SCAN ground state, with core levels and field gradients, in VASP, 2 runs (167 to 168 atoms): 621 to 898 s each on 16 vCPUs (Intel Xeon).", "r²SCAN single point with a core hole, and its absorption at that density, in VASP, 2 runs (167 to 168 atoms): 2,174 to 2,438 s each on 16 vCPUs (AMD EPYC, Intel Xeon).", "r²SCAN single point with half a core hole, and its absorption at that density, in VASP, 2 runs (167 to 168 atoms): 2,179 to 2,448 s each on 16 vCPUs (AMD EPYC, Intel Xeon).", "LAK single point with a core hole, and its absorption at that density, in VASP, 2 runs (167 to 168 atoms): 2,175 to 2,785 s each on 16 vCPUs (AMD EPYC).", "LAK ground state, with core levels and field gradients, in VASP, 2 runs (167 to 168 atoms): 727 to 774 s each on 16 vCPUs (AMD EPYC, Intel Xeon)."]}